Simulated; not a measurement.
{"formula": "FeCu4ZnAl2", "space_group": "P4/mmm", "property": "optical response and colour of a metal", "method": {"name": "r²SCAN", "program": "dft", "known_error": "In our tests on 21 metals, its reflectance near 633 nm missed the measured one by 4 percentage points in the median, but by 19 to 28 in copper, TiN and AuAl₂, and in an earlier test by 38 in VN."}, "notes": ["The spectrum is that of independent particles, without local fields or spin–orbit coupling. The free electrons' damping isn't calculated, but taken as 0.1 eV. The transitions between bands are smeared by 0.1 eV, and their lifetimes, which would smooth peaks and dips, are left out.", "A reflectance is a flat surface's at normal incidence, and the colour is that of its mirror reflection in daylight. They and ε are means over polarisations. The film is free-standing and has that mean ε, and the sunlight is AM1.5G. The sphere is far smaller than the wavelength, and a value for a range is a mean over photon energy. The dip is the lowest clear local minimum from 390 to 750 nm, and its place is only rough.", "r²SCAN puts the filled d bands of Cu too high, so any transitions from them begin too low, in a true metal by some tenths of an eV. These are the figures of the magnetic order that is given, and can change much with that order. The plasma energy and colour can be far off if the moments are false.", "The lowest plasmon is taken as the first energy at which ε₁ rises through zero with an ε₂ under 2, or under 5 if that zero is sharp. The strongest peak of energy loss can lie far higher. Over 8 eV ε₁ often grazes zero, so the plasmon can be many eV wide, and another zero could have counted. Its energy hasn't been tested against measurement.", "The remaining notes are on the crystal's structure and ground state.", "r²SCAN puts the magnetic metals Cr, Fe and Co too low in energy beside many of their compounds, so one that has been made can seem unstable, most of all where that element is among its competing phases.", "r²SCAN can give a metal moments that are too large, or that the real one lacks, and can choose the wrong order."], "structure": {"cell": {"a": 4.023, "c": 6.179}, "sites": [["Fe", "1a", 0, 0, 0], ["Cu", "4i", 0, 0.5, 0.2492], ["Zn", "1d", 0.5, 0.5, 0.5], ["Al", "1b", 0, 0, 0.5], ["Al", "1c", 0.5, 0.5, 0]], "relaxed_in": "r²SCAN", "starting_structure": "a calculated one from the Open Quantum Materials Database"}, "values": {"unscreened_plasma_energy_of_free_electrons_eV": 6.73, "least_unscreened_plasma_energy_over_polarisations_eV": 6.49, "polarisation_of_plasmon_and_onset": "none, as they are those of the mean ε", "lowest_plasmon_eV": 15.51, "interband_onset_eV": null, "reflectance_percent": {"450 nm": 54, "550 nm": 49, "633 nm": 51, "650 nm": 52}, "permittivity_at_633_nm": {"ε1": -2.5, "ε2": 13}, "dip_in_reflectance": {"wavelength_nm": 590, "reflectance_percent": 48}, "interband_ε2": {"0.5 eV": 33, "0.75 eV": 20, "1 eV": 19, "1.25 eV": 18, "1.5 eV": 17, "2 eV": 13, "3 eV": 13, "5 eV": 8.0}, "plasmonic_quality_−ε1/ε2_at_633_nm": 0.19, "colour_CIELAB": {"L*": 75, "a*": 3, "b*": -5, "C*": 6}, "sunlight_absorbed_by_an_opaque_piece_percent": 36, "daylight_through_a_10_nm_film_percent": 29, "width_of_hyperbolic_range_eV": 0.0, "absorption_of_a_small_sphere_in_water_um2_per_um3": {"400 to 700 nm": 17, "700 to 1350 nm": 5.9}, "mean_interband_ε2_from_800_to_2500_nm": 20}, "ground_state": {"method": "r²SCAN", "program": "dft", "energy_above_hull_meV_per_atom": 75, "magnetic_order": "ferromagnetic"}, "notes_on_the_results": {"notes": ["The free electrons' plasma energy is 6.73 eV (6.8 across c and 6.5 along c). The mean ε₁ first rises through zero at 2.09 eV, but with an ε₂ of 14 that is too damped to count as a plasmon. The lowest zero that is sharp, or has little loss, is the plasmon at 15.51 eV.", "Up to 8 eV, the mean ε₂ of the transitions between bands has a local peak of 17 at 2.6 eV. It is already over 1 at 0.3 eV, the lowest energy that is looked at, so no onset is given. A clear window, in which it stays under 1 just above the plasmon, is looked for only where the plasmon lies under 5 eV.", "At 633 nm, depending on the polarisation, it reflects 48% across c and 56% along c, a contrast of 8 points.", "The absorption of a small sphere of it in water has no strong, clear peak between 0.5 and 5 eV, but rises to 66 μm² per μm³ by 5 eV. The sphere's plasmon needs ε₁ near −3.5 and a small ε₂.", "From 2.06 eV to 2.69 eV, ε₁ is negative for one polarisation and positive for another. But to count as hyperbolic it has to be larger in size than ε₂ in both, and no such range is 0.05 eV wide. Within that stretch it comes nearest at 2.53 eV, where ε is 1.6 + 16i across c and −2.2 + 20i along c."]}, "run_times": {"this_property": ["r²SCAN single point with independent-particle optics (8 atoms, 968 k-points, 484-point k-mesh for the optics, 96 bands, k·p interpolation between the k-points, spin-polarised): 2.8 min on 4 vCPUs (Intel Xeon)."]}}